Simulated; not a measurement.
{"formula": "Ag4P3Se4", "space_group": "P-1", "property": "spin–orbit splittings at the band edges", "method": {"name": "r²SCAN with spin–orbit coupling", "program": "dft", "known_error": "In our tests on 11 semiconductors with no atom heavier than tellurium, r²SCAN's split-off energies were typically 5% under the measured ones (in Carrier and Wei, arXiv:cond-mat/0403409), while its gaps are usually too narrow, and its spin splittings have had only one test against measurement (Sakano et al., arXiv:1205.3005)."}, "notes": ["The bands, and so the gap, were made self-consistent with spin–orbit coupling, with no atom moved.", "The crystal has an inversion, which with time reversal keeps every level twofold, so no band's spins are split.", "Coordinates of k are in the reciprocal axes of the conventional cell.", "The remaining notes are on the crystal's structure and ground state.", "r²SCAN puts Cu's and Ag's filled d levels too high, so such a compound's gap is typically 0.6 to 1.1 eV too narrow, and can close."], "structure": {"cell": {"a": 6.623, "b": 7.44, "c": 11.425, "alpha": 74.45, "beta": 75.94, "gamma": 76.26}, "sites": [["Ag", "2i", 0.0812, 0.3862, 0.2249], ["Ag", "2i", 0.2803, 0.7485, 0.7963], ["Ag", "2i", 0.3528, 0.4261, 0.3858], ["Ag", "2i", 0.3617, 0.0083, 0.227], ["P", "2i", 0.1612, 0.9345, 0.4549], ["P", "2i", 0.346, 0.1028, 0.5108], ["P", "2i", 0.4274, 0.468, 0.9301], ["Se", "2i", 0.2073, 0.6371, 0.5733], ["Se", "2i", 0.2306, 0.2453, 0.0305], ["Se", "2i", 0.2518, 0.1031, 0.7121], ["Se", "2i", 0.2825, 0.6789, 0.1827]], "relaxed_in": "r²SCAN", "starting_structure": "a guess, made by putting other elements into another crystal's structure, and relaxing or resizing it with learned potentials"}, "values": {"r²SCAN_gap_without_the_coupling_eV": 1.4, "r²SCAN_gap_with_the_coupling_eV": 1.4, "valence_top_at": "near k = (−0.09, 0.34, 0.28)", "conduction_bottom_at": "near k = (0.33, −0.17, 0.42)", "valence_spin_splitting_meV": 0, "valence_spin_splitting_coefficient_α_eV_Å": 0, "conduction_spin_splitting_meV": 0, "conduction_spin_splitting_coefficient_α_eV_Å": 0}, "ground_state": {"method": "r²SCAN", "program": "dft", "energy_above_hull_meV_per_atom": 0, "magnetic_order": "none"}, "notes_on_the_results": {"notes": ["Without the coupling, neither edge is a threefold level that lies clear of the other bands, so no split-off energy is given."]}, "run_times": {"this_property": ["r²SCAN+SOC single point with band energies (22 atoms, 18 k-points, with a search for the band edges over many further k-points): 29 s on 16 vCPUs (AMD EPYC)."]}}